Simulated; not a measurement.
{"formula": "CuPO3", "space_group": "R-3", "property": "Seebeck coefficient against doping and temperature", "of": {"carriers": "holes"}, "method": {"name": "Boltzmann equation at a constant relaxation time, on HSE06's bands with spin–orbit coupling, as our own script fitted them to its levels and r²SCAN's", "program": "The DFT code and BoltzTraP2 26.3.1", "known_error": "In our only tests with gaps over 1 eV in r²SCAN, on three oxides and TiCoSb, whose gaps reach 2.2 eV, it fell short of all 14 measured coefficients, typically by a third. Our checks add no k-points between the lines that a note describes, so a value can occasionally be off by several times what they show, above all where many bands cross near an edge, as in a supercell."}, "notes": ["Each mass is that of one parabolic band with as many holes and the same conductivity or Seebeck coefficient.", "While one sign of carrier conducts, the coefficient depends on how the relaxation time changes with energy, and not on its length. The second set of values has scattering in proportion to the density of states, which in doped crystals missed measurements by more, nearly always falling short, and sometimes had the wrong sign.", "Doping only moves the Fermi level in the static crystal's bands, which is crude at 10²¹ per cm³. Phonon drag and polarons are left out, and whether the crystal can be so doped or so heated isn't calculated.", "The remaining notes are on the crystal's structure and ground state.", "r²SCAN binds monovalent Cu in oxides too weakly against divalent Cu and the metal, by about 0.1 eV for each Cu atom in our test against measurement. So it makes Cu₂O unstable against CuO and Cu, though the real one is stable.", "r²SCAN puts Cu's and Ag's filled d levels too high, so such a compound's gap is typically 0.8 to 1.5 eV too narrow, and can close."], "caution": "Some of these results are doubtful; see the notes after them.", "values": {"net_doping_per_cm3": [1e+18, 1e+19, 1e+20, 1e+21], "seebeck_coefficient_microvolt_per_K": {"300 K": [830, 631, 433, 230], "600 K": [847, 649, 450, 247], "900 K": [871, 672, 474, 274]}, "seebeck_coefficient_with_scattering_by_density_of_states_microvolt_per_K": {"300 K": [880, 682, 483, 278], "600 K": [900, 702, 503, 301], "900 K": [933, 734, 536, 335]}, "seebeck_coefficient_by_axis_microvolt_per_K": {"a": {"300 K": [759, 560, 361, 156], "600 K": [788, 589, 390, 187], "900 K": [806, 608, 409, 208]}, "c": {"300 K": [840, 641, 442, 238], "600 K": [852, 654, 455, 252], "900 K": [875, 676, 478, 277]}}, "conductivity_over_relaxation_time_1e18_per_ohm_m_s": {"300 K": [0.0012, 0.012, 0.12, 1.2], "600 K": [0.0012, 0.012, 0.12, 1.2], "900 K": [0.0012, 0.012, 0.12, 1.2]}, "conductivity_over_relaxation_time_by_axis_1e18_per_ohm_m_s": {"a": {"300 K": [0.00022, 0.0022, 0.022, 0.19], "600 K": [0.00013, 0.0013, 0.013, 0.11], "900 K": [9.5e-05, 0.00095, 0.0094, 0.087]}, "c": {"300 K": [0.0032, 0.033, 0.33, 3.3], "600 K": [0.0033, 0.033, 0.33, 3.3], "900 K": [0.0034, 0.034, 0.34, 3.4]}}, "fermi_level_below_the_valence_band_top_eV": {"300 K": [-0.2, -0.14, -0.08, -0.02], "600 K": [-0.43, -0.31, -0.19, -0.07], "900 K": [-0.66, -0.48, -0.31, -0.12]}, "conductivity_mass_in_electron_masses": {"300 K": [23, 23, 23, 23], "600 K": [24, 24, 24, 24], "900 K": [24, 24, 24, 24]}, "seebeck_mass_in_electron_masses": {"300 K": [14, 14, 13, 12], "600 K": [7.7, 7.7, 7.7, 7.2], "900 K": [6.2, 6.2, 6.2, 5.9]}, "highest_power_factor_over_relaxation_time_1e10_W_per_m_K2_s": {"300 K": 6.5, "600 K": 7.3, "900 K": 8.8}, "doping_at_that_power_factor_per_cm3": {"300 K": 1e+21, "600 K": 1e+21, "900 K": 1e+21}, "seebeck_coefficient_at_that_power_factor_microvolt_per_K": {"300 K": 230, "600 K": 247, "900 K": 274}, "gap_of_these_bands_eV": 3.58}, "structure": {"cell": {"a": 16.677, "c": 5.736}, "sites": [["Cu", "18f", 0.0237, 0.4109, 0.0196], ["P", "18f", 0.0514, 0.8511, 0.9883], ["O", "18f", 0.0404, 0.8002, 0.7665], ["O", "18f", 0.0422, 0.1541, 0.9279], ["O", "18f", 0.0718, 0.5746, 0.8629]], "relaxed_in": "r²SCAN", "starting_structure": "a calculated one from the Alexandria database"}, "ground_state": {"method": "r²SCAN", "program": "dft", "energy_above_hull_meV_per_atom": 73, "magnetic_order": "none"}, "notes_on_the_results": {"notes": ["The holes are so heavy that they may hop rather than move in bands, which the calculation assumes.", "The bands are r²SCAN's, corrected by a fit to HSE06's own levels at 34 k-points. Near the edges the fit misses a point that is left out of it by about 3 meV, on average.", "The bands have a gap of 3.58 eV, against a gap of 2.23 eV in r²SCAN with spin–orbit coupling.", "Within 0.3 eV of their top, the valence bands have maxima at the zone-boundary point k = (0, 1, 0.5) (one valley, shared by 2 bands), at a point near k = (0.99, 0, 0.03) (2 valleys, 0.17 eV lower) and at the zone-boundary point k = (0.5, 0.5, 0) (one valley, 0.21 eV lower). Here k is in the reciprocal axes of the conventional cell. Valleys with a barrier of under 15 meV between them count as one. Where two bands cross, the interpolation can make the crossing look like a valley.", "The sums count the calculated bands' states within 1.2 eV of the band edges, with BoltzTraP2's limit on the Fermi function's argument (fd._FD_XMAX) set to 60. For the second set, our script finds the mean squared velocity at each energy in bins of 0.005 meV, on up to eight randomly shifted k-meshes.", "BoltzTraP2 interpolated the bands from 278 k-points that symmetry leaves distinct, and misses further points near the edges by about 1 meV. The crystal's lattice planes lie up to 8.3 Å apart, so each k-point near a band edge was put on a line of 16 across the zone, at right angles to those planes. As a check, the sums were repeated with lines of half as many, with other random shifts. That changes the given tables of Seebeck coefficients and conductivities by 1% or less, with a coefficient's size taken as at least 86 μV/K and at most 500.", "The values without an axis are for grains of all orientations side by side. It can conduct under 5% as well in the plane of a and b as it does at best, so the coefficient there is of little use.", "The highest power factor is sought among the dopings of 10¹⁷ to 10²¹ per cm³ that give the coefficient the carriers' own sign, and leave the Fermi level within 0.5 eV of the gap. At 300, 600 and 900 K it is still rising at one of those limits."]}, "run_times": {"this_property": ["r²SCAN+SOC single point with band energies, 4 runs (30 atoms, 28 k-points): from 23 s (bands at 40 k-points) to 79 s (bands at 22 k-points) on 16 vCPUs, summing to 3.4 min.", "Gaussian-process model of a hybrid's correction to the bands, 3 runs: 1 s each on 4 vCPUs, summing to 3 s.", "HSE06+SOC single point with band energies, 4 runs (30 atoms, 7 k-points, light settings): from 1.9 min (bands at 6 k-points) to 4.2 min (bands at 9 k-points) on 32 vCPUs (Intel Xeon), summing to 13 min.", "r²SCAN+SOC single point with band energies, 4 runs (30 atoms, 28 k-points): from 64 s (bands at 56 k-points) to 2.6 min (bands at 55 k-points) on 16 vCPUs (Intel Xeon), summing to 6.2 min.", "BoltzTraP2, band interpolation and Boltzmann transport, 2 runs (30 atoms, 12 bands): 11 s (106 irreducible k-points) and 12 s (278 irreducible k-points) on 4 vCPUs (AMD EPYC).", "BoltzTraP2, band interpolation and search for valleys (30 atoms, 12 bands, 63 irreducible k-points): 3 s on 4 vCPUs (AMD EPYC).", "Together these used 9.6 vCPU-hours."]}}